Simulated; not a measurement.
{"formula": "V3Ir", "space_group": "Pm-3n", "property": "sound speeds, the Debye temperature, and rough estimates of the thermal conductivity", "method": {"name": "Christoffel's equation for sound, starting from the crystal as relaxed in optB88-vdW", "program": "VASP 6.6.1", "run_in": "optB88-vdW", "by_quantity": ["Debye temperature, longitudinal speed of sound, transverse speed of sound: optB88-vdW, from the elastic constants"], "in_general": "The elastic constants, from strained cells in the ground state's own method, give the speeds and the Debye temperature. Cahill's model gives the conductivity of a glass, and Slack's formula a rough one for the crystal, with no scattering calculated and the anharmonicity guessed from Poisson's ratio. In our test on 51 measured crystals, with r²SCAN's elastic constants, Slack's was typically off by a factor of 2.6, either way. The ground state's own program gives the stresses. Our own scripts fit the elastic constants to them, and apply the published formulas."}, "values": {"longitudinal_sound_speed_of_a_polycrystal_in_km/s": 6.16, "shear_sound_speed_of_a_polycrystal_in_km/s": 3.35, "Debye_mean_of_the_sound_speeds_in_km/s": 3.73, "highest_sound_speed_in_any_direction_in_km/s": 6.53, "lowest_sound_speed_in_any_direction_in_km/s": 3.06, "acoustic_impedance_of_a_polycrystal_in_MRayl": 64.9, "Debye_temperature_from_the_elastic_constants_in_K": 465, "least_lattice_thermal_conductivity_at_300_K_by_Cahill's_model_in_W/(m_K)": 1.07, "lattice_thermal_conductivity_at_300_K_by_Slack's_formula_in_W/(m_K)": null}, "structure": {"cell": {"a": 4.775}, "sites": [["V", "6c", 0.25, 0, 0.5], ["Ir", "2a", 0, 0, 0]], "relaxed_in": "optB88-vdW", "starting_structure": "a measured one from the Crystallography Open Database"}, "notes_on_the_results": {"notes": ["Sound, from the elastic constants by VASP's optB88-vdW: in a polycrystal 6.16 km/s lengthwise and 3.35 in shear, from a bulk modulus of 241 GPa, a shear modulus of 119 GPa and a density of 10.53 g/cm³. Its acoustic impedance is 64.9 MRayl.", "The three waves' speeds in km/s are 6.53, 3.06 and 3.06 along a. Over all directions they range from 3.06 to 6.53.", "Debye temperature: 465 K, from a mean speed of 3.73 km/s, which is over the single crystal's directions and weights the slowest waves most.", "Cahill's model gives 1.07 W/(m K) at 300 K for the conductivity that its lattice would have as a glass, which is roughly the least that it could have.", "In optB88-vdW it is a metal, whose electrons carry and scatter heat, so Slack's estimate is left out."]}, "run_times": {"this_calculation": ["The learned potential PET-OMat, finite-difference Hessian to precondition DFT's relaxation, 2 runs (8 atoms): 12 to 13 s each on 4 vCPUs (AMD EPYC).", "VASP, optB88-vdW relaxation in a fixed cell for the elastic constants, 2 runs (8 atoms, 14×14×14 k-mesh, 3 steps): 22 to 26 min each on 16 vCPUs (AMD EPYC).", "Together these used 13 vCPU-hours."]}}